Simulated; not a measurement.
{"material": "Ba(110) on In₂O₃(01−12) (corundum structure)", "family": "metal films on ceramics with which they would react", "design": {"metal": "Ba(110)", "substrate": "rh-In2O3(01-12)"}, "interface": "Ba(110) on In₂O₃(01−12) (corundum structure)", "metal_structure": "bcc", "model": "A clean film on a clean face, at 0 K. It is strained to a common cell with at least six of its atoms to a layer, and never to a smaller one or a multiple of that, even where the two lattices match, so it usually meets the face at many different sites. The work of adhesion is the work to part them, or twice the metal's surface energy if that is less. The contact angle follows from it by the Young–Dupré equation.", "method": "r²SCAN+rVV10 with PAW at 450 eV, in the DFT code. The learned potential PET-MAD searched for the face's reconstruction and the film's placing, and DFT relaxed the lowest that it found, with the ceramic's lower half held and the film's outer layers rigid. There is no dipole correction. Each material's crystal and surface energy, and an insulator's band edges, were calculated once beforehand, and aren't among this design's timed runs.", "check_against_measurements": {"summary": "This method failed its check. On 45 pairs that would react, changes in the work of adhesion were 1.3 J/m² from those of liquid drops, mostly read at second hand, where 0.45 was allowed and predicting none gives 0.94. Under half of the large changes had the right sign. The drops' works were divided by 0.78, for temperature. A real drop lies on the products of its reaction, while this film lies on the unreacted crystal. The angle was not scored, and the height and any barrier are unchecked.", "properties": {}}, "warnings": ["A barrier below about 1 eV may be no barrier at all, since r²SCAN's Fermi level stops near its own conduction edge, which lies up to 0.8 eV below HSE06's."], "caution": "Some of these results are doubtful; see the notes after them.", "work_of_adhesion_J_per_m2": 0.8, "work_to_part_J_per_m2": 2.32, "work_to_part_before_sides_relax_J_per_m2": 4.3, "work_to_part_by_PET_MAD_J_per_m2": 1.85, "given_back_as_sides_relax_J_per_m2": {"film": 0.21, "ceramic": 1.78}, "contact_angle_degrees": 0, "metal_surface_energy_J_per_m2": 0.4, "ceramic_surface_energy_mean_of_both_faces_J_per_m2": 1.52, "first_layer_above_highest_ceramic_atom_angstrom": 0.37, "first_layer_to_nearest_ceramic_atom": {"Ba–O": {"least_angstrom": 2.39, "mean_angstrom": 2.47, "film_atoms": 7, "film_atoms_near_the_least": 7, "near_means_within_angstrom": 0.35}, "Ba–In": {"least_angstrom": 3.24, "mean_angstrom": 3.38, "film_atoms": 7, "film_atoms_near_the_least": 7, "near_means_within_angstrom": 0.35}}, "in_the_top_angstrom_of_a_cell_of_the_bare_face": "2 O and 2 In", "area_angstrom2": 127.1, "film_principal_strains": [0.0506, -0.0262], "angle_as_laid_between_film_shortest_in_plane_bond_and_face_shortest_repeat_degrees": 22.8, "k_mesh": [3, 2, 1], "electron_barrier_with_HSE06_edges_eV": -0.7, "ceramic_HSE06_gap_on_its_mesh_eV": 2.8, "barrier_range_over_the_middle_atoms_eV": 1.25, "barrier_definition": "The bulk's HSE06 conduction edge, lined up on the electrostatic potential at the slab's middle atoms, less the slab's r²SCAN+rVV10 Fermi level. The range is the span of those atoms' line-ups. That span is between single sites of a thin, relaxed slab, and isn't the mean's error. In 173 test designs the innermost atoms alone moved the mean by at most about 0.25 eV.", "bulk_HSE06_and_r2SCAN_edges_seconds_on_16_CPUs": 55, "structure_relaxed_by_PET_MAD": {"cell_angstrom": [[-10.995, 0.0, 0.0], [-5.497, -11.556, 0.0], [0.0, 0.0, 34.439]], "elements": ["O", "O", "O", "O", "O", "O", "O", "O", "In", "In", "In", "In", "In", "In", "In", "In", "O", "O", "O", "O", "O", "O", "O", "O", "In", "In", "In", "In", "In", "In", "In", "In", "O", "O", "O", "O", "O", "O", "O", "O", "O", "O", "O", "O", "O", "O", "O", "O", "In", "In", "In", "In", "In", "In", "In", "In", "O", "O", "O", "O", "O", "O", "O", "O", "In", "In", "In", "In", "In", "In", "In", "In", "O", "O", "O", "O", "O", "O", "O", "O", "O", "O", "O", "O", "O", "O", "O", "O", "In", "In", "In", "In", "In", "In", "In", "In", "O", "O", "O", "O", "O", "O", "O", "O", "In", "In", "In", "In", "In", "In", "In", "In", "O", "O", "O", "O", "O", "O", "O", "O", "Ba", "Ba", "Ba", "Ba", "Ba", "Ba", "Ba", "Ba", "Ba", "Ba", "Ba", "Ba", "Ba", "Ba", "Ba", "Ba", "Ba", "Ba", "Ba", "Ba", "Ba", "Ba", "Ba", "Ba", "Ba", "Ba", "Ba", "Ba"], "positions_angstrom": [[-9.067, -1.064, 5.5], [-3.57, -1.064, 5.5], [-9.067, -6.843, 5.5], [-3.57, -6.843, 5.5], [-10.177, -3.954, 5.5], [-4.679, -3.954, 5.5], [-10.177, -9.732, 5.5], [-4.679, -9.732, 5.5], [-8.369, -4.887, 5.866], [-2.872, -4.887, 5.866], [-8.369, -10.666, 5.866], [-13.867, -10.666, 5.866], [-10.874, -1.998, 5.866], [-5.377, -1.998, 5.866], [-10.874, -7.777, 5.866], [-5.377, -7.777, 5.866], [-6.613, -0.39, 6.536], [-1.116, -0.39, 6.536], [-6.613, -6.168, 6.536], [-12.11, -6.168, 6.536], [-7.133, -3.279, 6.536], [-1.636, -3.279, 6.536], [-7.133, -9.058, 6.536], [-12.63, -9.058, 6.536], [-8.23, -1.686, 7.462], [-2.733, -1.686, 7.462], [-8.23, -7.465, 7.462], [-13.728, -7.465, 7.462], [-11.013, -4.576, 7.462], [-5.516, -4.576, 7.462], [-11.013, -10.354, 7.462], [-5.516, -10.354, 7.462], [-9.07, -5.38, 7.88], [-3.573, -5.38, 7.88], [-9.07, -11.158, 7.88], [-14.567, -11.158, 7.88], [-10.173, -2.491, 7.88], [-4.676, -2.491, 7.88], [-10.173, -8.269, 7.88], [-4.676, -8.269, 7.88], [-6.321, -4.344, 9.427], [-11.818, -4.344, 9.427], [-6.321, -10.122, 9.427], [-11.818, -10.122, 9.427], [-7.424, -1.455, 9.427], [-1.926, -1.455, 9.427], [-7.424, -7.233, 9.427], [-12.921, -7.233, 9.427], [-10.994, -2.274, 9.801], [-5.497, -2.274, 9.801], [-10.994, -8.052, 9.801], [-5.497, -8.052, 9.801], [-8.248, -5.163, 9.801], [-2.75, -5.163, 9.801], [-8.248, -10.941, 9.801], [-13.745, -10.941, 9.801], [-9.366, -3.574, 10.639], [-3.868, -3.574, 10.639], [-9.366, -9.353, 10.639], [-14.863, -9.353, 10.639], [-9.875, -0.685, 10.639], [-4.378, -0.685, 10.639], [-9.875, -6.464, 10.639], [-4.378, -6.464, 10.639], [-10.959, -4.873, 11.46], [-5.519, -4.873, 11.462], [-10.973, -10.632, 11.468], [-5.501, -10.67, 11.458], [-8.223, -2.007, 11.454], [-2.778, -1.964, 11.472], [-8.278, -7.746, 11.463], [-13.743, -7.77, 11.463], [-6.301, -2.822, 11.901], [-11.866, -2.844, 11.787], [-6.361, -8.631, 11.766], [-11.836, -8.586, 11.891], [-7.432, -5.704, 11.904], [-12.872, -5.745, 11.791], [-7.42, -11.476, 11.871], [-12.893, -11.511, 11.78], [-9.126, -1.681, 13.426], [-3.497, -1.746, 13.504], [-9.022, -7.586, 13.455], [-14.661, -7.437, 13.495], [-10.223, -4.579, 13.489], [-4.589, -4.652, 13.423], [-10.267, -10.45, 13.469], [-15.606, -10.325, 13.487], [-8.377, -5.554, 13.862], [-2.602, -5.375, 13.67], [-8.296, -11.173, 13.778], [-13.669, -11.176, 13.654], [-11.063, -2.588, 13.677], [-5.404, -2.563, 13.827], [-10.961, -8.359, 13.84], [-5.612, -8.298, 13.636], [-6.671, -1.019, 14.609], [-0.99, -1.011, 14.7], [-6.592, -6.821, 14.763], [-12.228, -6.775, 14.753], [-7.138, -3.989, 14.776], [-12.607, -3.834, 14.683], [-7.015, -9.646, 14.649], [-12.718, -9.662, 14.737], [-8.268, -2.251, 15.302], [-2.715, -2.124, 15.67], [-8.168, -8.117, 15.799], [-13.885, -8.004, 15.416], [-11.164, -5.053, 15.878], [-5.389, -5.202, 15.327], [-11.06, -10.958, 15.699], [-5.413, -10.904, 15.446], [-9.286, -0.576, 16.204], [-3.506, -0.074, 15.774], [-9.214, -6.148, 15.885], [-3.93, -6.342, 16.431], [-9.685, -3.383, 16.311], [-4.594, -3.305, 15.914], [-10.19, -8.899, 15.823], [-4.27, -9.302, 16.405], [-21.978, -7.733, 17.762], [-16.354, -7.898, 18.065], [-19.624, -10.974, 18.034], [-16.428, -13.565, 17.844], [-24.667, -10.842, 17.921], [-19.844, -15.937, 17.931], [-19.16, -4.905, 17.69], [-11.727, -4.513, 21.761], [-15.9, -5.86, 21.998], [-19.641, -7.763, 21.748], [-16.572, -10.99, 21.817], [-23.752, -9.191, 21.929], [-20.49, -12.733, 21.948], [-24.469, -14.12, 21.792], [-23.221, -6.825, 25.397], [-16.153, -8.476, 25.397], [-20.079, -10.127, 25.397], [-16.938, -13.429, 25.397], [-24.006, -11.778, 25.397], [-20.865, -15.08, 25.397], [-19.294, -5.174, 25.397], [-11.833, -4.349, 28.939], [-15.76, -6.0, 28.939], [-19.687, -7.651, 28.939], [-16.545, -10.952, 28.939], [-23.613, -9.302, 28.939], [-20.472, -12.603, 28.939], [-24.399, -14.254, 28.939]]}, "structure_relaxed_by_DFT": {"cell_angstrom": [[-10.995, 0.0, 0.0], [-5.497, -11.556, 0.0], [0.0, 0.0, 34.439]], "elements": ["O", "O", "O", "O", "O", "O", "O", "O", "In", "In", "In", "In", "In", "In", "In", "In", "O", "O", "O", "O", "O", "O", "O", "O", "In", "In", "In", "In", "In", "In", "In", "In", "O", "O", "O", "O", "O", "O", "O", "O", "O", "O", "O", "O", "O", "O", "O", "O", "In", "In", "In", "In", "In", "In", "In", "In", "O", "O", "O", "O", "O", "O", "O", "O", "In", "In", "In", "In", "In", "In", "In", "In", "O", "O", "O", "O", "O", "O", "O", "O", "O", "O", "O", "O", "O", "O", "O", "O", "In", "In", "In", "In", "In", "In", "In", "In", "O", "O", "O", "O", "O", "O", "O", "O", "In", "In", "In", "In", "In", "In", "In", "In", "O", "O", "O", "O", "O", "O", "O", "O", "Ba", "Ba", "Ba", "Ba", "Ba", "Ba", "Ba", "Ba", "Ba", "Ba", "Ba", "Ba", "Ba", "Ba", "Ba", "Ba", "Ba", "Ba", "Ba", "Ba", "Ba", "Ba", "Ba", "Ba", "Ba", "Ba", "Ba", "Ba"], "positions_angstrom": [[-9.067, -1.064, 5.5], [-3.57, -1.064, 5.5], [-9.067, -6.843, 5.5], [-3.57, -6.843, 5.5], [-10.177, -3.954, 5.5], [-4.679, -3.954, 5.5], [-10.177, -9.732, 5.5], [-4.679, -9.732, 5.5], [-8.369, -4.887, 5.866], [-2.872, -4.887, 5.866], [-8.369, -10.666, 5.866], [-13.867, -10.666, 5.866], [-10.874, -1.998, 5.866], [-5.377, -1.998, 5.866], [-10.874, -7.777, 5.866], [-5.377, -7.777, 5.866], [-6.613, -0.39, 6.536], [-1.116, -0.39, 6.536], [-6.613, -6.168, 6.536], [-12.11, -6.168, 6.536], [-7.133, -3.279, 6.536], [-1.636, -3.279, 6.536], [-7.133, -9.058, 6.536], [-12.63, -9.058, 6.536], [-8.23, -1.686, 7.462], [-2.733, -1.686, 7.462], [-8.23, -7.465, 7.462], [-13.728, -7.465, 7.462], [-11.013, -4.576, 7.462], [-5.516, -4.576, 7.462], [-11.013, -10.354, 7.462], [-5.516, -10.354, 7.462], [-9.07, -5.38, 7.88], [-3.573, -5.38, 7.88], [-9.07, -11.158, 7.88], [-14.567, -11.158, 7.88], [-10.173, -2.491, 7.88], [-4.676, -2.491, 7.88], [-10.173, -8.269, 7.88], [-4.676, -8.269, 7.88], [-6.321, -4.344, 9.427], [-11.818, -4.344, 9.427], [-6.321, -10.122, 9.427], [-11.818, -10.122, 9.427], [-7.424, -1.455, 9.427], [-1.926, -1.455, 9.427], [-7.424, -7.233, 9.427], [-12.921, -7.233, 9.427], [-10.994, -2.274, 9.801], [-5.497, -2.274, 9.801], [-10.994, -8.052, 9.801], [-5.497, -8.052, 9.801], [-8.248, -5.163, 9.801], [-2.75, -5.163, 9.801], [-8.248, -10.941, 9.801], [-13.745, -10.941, 9.801], [-9.366, -3.574, 10.639], [-3.868, -3.574, 10.639], [-9.366, -9.353, 10.639], [-14.863, -9.353, 10.639], [-9.875, -0.685, 10.639], [-4.378, -0.685, 10.639], [-9.875, -6.464, 10.639], [-4.378, -6.464, 10.639], [-10.948, -4.874, 11.483], [-5.528, -4.877, 11.45], [-11.018, -10.636, 11.476], [-5.483, -10.66, 11.47], [-8.215, -1.999, 11.484], [-2.762, -1.969, 11.468], [-8.276, -7.745, 11.46], [-13.74, -7.779, 11.478], [-6.277, -2.814, 11.877], [-11.836, -2.822, 11.789], [-6.35, -8.604, 11.749], [-11.823, -8.563, 11.862], [-7.444, -5.676, 11.874], [-12.859, -5.742, 11.791], [-7.395, -11.489, 11.867], [-12.946, -11.486, 11.822], [-9.056, -1.81, 13.455], [-3.404, -1.712, 13.498], [-9.105, -7.514, 13.359], [-14.627, -7.432, 13.515], [-10.256, -4.581, 13.56], [-4.586, -4.642, 13.376], [-10.296, -10.435, 13.444], [-15.666, -10.346, 13.481], [-8.37, -5.576, 13.847], [-2.618, -5.415, 13.671], [-8.343, -11.071, 13.708], [-13.721, -11.201, 13.766], [-11.042, -2.534, 13.673], [-5.312, -2.56, 13.776], [-10.943, -8.352, 13.844], [-5.605, -8.336, 13.642], [-6.504, -1.024, 14.544], [-0.701, -1.19, 15.131], [-6.622, -6.803, 14.655], [-12.206, -6.732, 14.889], [-7.188, -4.024, 14.801], [-12.681, -3.802, 14.579], [-7.124, -9.585, 14.564], [-12.658, -9.585, 14.616], [-8.055, -2.195, 15.37], [-2.7, -2.13, 15.655], [-8.044, -8.061, 15.974], [-13.843, -8.057, 15.461], [-11.097, -5.002, 15.697], [-5.411, -5.233, 15.238], [-10.994, -10.934, 15.67], [-5.441, -10.754, 15.601], [-8.948, -0.264, 15.762], [-3.406, -0.075, 15.682], [-9.147, -6.081, 15.856], [-4.022, -6.376, 16.38], [-8.393, -2.499, 17.423], [-4.637, -3.346, 15.874], [-10.079, -8.875, 15.792], [-2.558, -8.715, 17.466], [-22.205, -7.76, 17.642], [-15.88, -8.126, 18.151], [-19.478, -10.857, 17.901], [-16.306, -13.498, 17.61], [-24.399, -11.289, 17.951], [-19.97, -15.897, 17.888], [-19.031, -4.897, 17.7], [-11.296, -4.496, 21.751], [-15.28, -6.038, 22.041], [-19.154, -7.757, 21.665], [-16.064, -11.088, 21.925], [-23.107, -9.386, 21.853], [-19.94, -12.76, 21.822], [-23.849, -14.353, 21.625], [-22.648, -6.934, 25.354], [-15.58, -8.585, 25.354], [-19.507, -10.236, 25.354], [-16.366, -13.538, 25.354], [-23.434, -11.887, 25.354], [-20.292, -15.189, 25.354], [-18.722, -5.283, 25.354], [-11.261, -4.458, 28.896], [-15.188, -6.109, 28.896], [-19.114, -7.76, 28.896], [-15.973, -11.062, 28.896], [-23.041, -9.411, 28.896], [-19.9, -12.712, 28.896], [-23.826, -14.363, 28.896]]}, "work_of_adhesion_is_capped": "The calculated work to part is larger than the metal's own work of cohesion, so the work of adhesion is the latter. The work to part is the interface's, and a margin of under about 0.1 J/m² doesn't settle which would break first.", "notes_on_the_results": {"known_limit": "The size of a negative barrier is unsure. Such a value says only that this method finds no barrier, with r²SCAN+rVV10's Fermi level above even HSE06's bulk conduction edge. Electrons can then enter the ceramic and bend its bands over 1 to 3 nm, so the value depends on the depth at which it's read, which here is the middle of a thin slab. On TiO₂ and titanates, and less so on NaTaO₃ and WO₃, a negative value may come more from the line-up than from bending, as it depends on which atoms place the edge. Which atoms place the edge correctly wasn't established.", "warnings": ["The first layer's atoms have moved sideways against one another by 0.7 Å in rms, so that layer has turned or rearranged under the rest of the film, and the results are for that structure. In PET-MAD this placing takes 1.85 J/m² to part, against a median of 2.07 for all 16.", "The ceramic's top, from which the height is taken, is at its highest O, and 1.70 Å above the bare face's. Of the atoms in its outer 1 Å, 6 of 11 O have risen by 0.10 to 1.70 Å, 5 of 8 In have risen by 0.20 to 0.57 Å and 1 of 8 In has sunk by 0.17 Å. The rest have kept their heights within 0.1 Å.", "By PET-MAD's energies of known phases, these two would react, by 1.05 eV an atom. This is their contact before any new phase has grown."]}, "run_times": ["search of a film's placings with PET-MAD (148 atoms): 181 s on 16 vCPUs (Intel Xeon).", "r²SCAN+rVV10 relaxation of a slab, 7 runs (28 to 148 atoms): 40 to 4,851 s each on 16 vCPUs (AMD EPYC, Intel Xeon).", "r²SCAN+rVV10 levels of a slab (148 atoms): 99 s on 16 vCPUs (AMD EPYC)."]}